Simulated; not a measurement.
{"formula": "Ba8As5I", "space_group": "I-4", "property": "refractive index and optical absorption", "method": {"name": "r²SCAN+rVV10 by independent particles, moved to HSE06's gap, without excitons, local fields, phonons or spin–orbit coupling", "program": "dft", "known_error": "In our tests on 54 crystals with direct gaps over 1.2 eV, it missed the refractive index measured below the gap by 3% on average, while Abbe numbers were about a quarter too high, and absorption near the edge was often only half the measured."}, "notes": ["If p, d or f levels of I form a band edge, spin–orbit coupling mixes them, which can shrink the spread between polarisations.", "The onsets share the error of HSE06's gap. In our tests on 150 semiconductors to which it gave 1 to 4 eV, HSE06 missed the measured gap by 0.3 eV on average, and was up to about 1 eV too narrow in ionic ones.", "The remaining notes are on the crystal's structure and ground state.", "The gap in r²SCAN+rVV10 is typically 20 to 30% too narrow, by our tests."], "caution": "Some of these results are doubtful; see the notes after them.", "structure": {"cell": {"a": 10.047, "c": 9.964}, "sites": [["Ba", "8g", 0.0667, 0.3095, 0.9334], ["Ba", "8g", 0.0803, 0.1633, 0.3097], ["As", "2a", 0, 0, 0], ["As", "8g", 0.1328, 0.2454, 0.6228], ["I", "2c", 0, 0.5, 0.25]], "relaxed_in": "r²SCAN+rVV10", "starting_structure": "a calculated one from the Alexandria database"}, "values": {"refractive_index_at_long_wavelengths": 2.86, "electronic_permittivity": 8.15, "refractive_index_at_589_nm": 3.8, "refractive_index_at_589_nm_by_polarisation": {"across c": 3.79, "along c": 3.81}, "birefringence_at_long_wavelengths": 0.058, "birefringence_at_589_nm": 0.022, "abbe_number": null, "onset_of_direct_absorption_at_1_per_μm_eV": 1.74, "onset_above_band_gap_eV": 0.07, "onset_of_direct_absorption_at_10_per_μm_eV": 2.17, "direct_absorption_at_589_nm_per_μm": 6.8, "efficiency_of_an_ideal_solar_cell_0.5_μm_thick_by_direct_absorption_percent": 27.3}, "ground_state": {"method": "r²SCAN+rVV10", "program": "dft", "energy_above_hull_meV_per_atom": 0, "magnetic_order": "none"}, "notes_on_the_results": {"notes": ["Every transition is moved up by 0.32 eV, which makes the least direct gap 1.67 eV, as in HSE06. That is also its band gap.", "The transition across r²SCAN+rVV10's least direct gap, at Γ, is allowed: its Kane energy 2|p|²/m is 1.00 eV, as a mean over polarisations (0.00 across c and 3.0 along c). Another strong transition lies only 0.10 eV higher, and isn't counted.", "Some polarisation reaches 1 per μm at 1.69 eV, and at 1.78 eV all of them do, a spread of 0.10 eV. By axis, it is first reached at 1.78 eV across c and 1.69 eV along c.", "Up to 9 eV, the mean ε₂, smoothed by 0.1 eV, has peaks of 11 at 2.6 eV and 10 at 4.6 eV.", "Light of 589 nm lies above the direct gap, so the index there is the real part of a complex one, which we haven't tested and which can change fast with the wavelength. The mean index doesn't rise from 656 nm to 486, where it is 3.54 and 3.51, so it has no Abbe number.", "Sunlight (AM1.5G) offers 23.3 mA/cm² above the band gap of 1.67 eV, of which a film 500 nm thick on a mirror, with no reflection at its front, absorbs 21.6. With only the radiative loss of a perfect absorber with that gap, a film's efficiency would be 27.3%.", "Spin–orbit coupling, which is left out, narrows the least direct gap by 0.07 eV, and may move the onsets by as much."]}, "run_times": {"this_property": ["HSE06 single point with band energies (14 atoms, 3×3×3 k-mesh, bands at 5 k-points): 1.8 min on 16 vCPUs (Intel Xeon).", "r²SCAN+rVV10 single point with independent-particle optics (14 atoms, 32 k-points, 212 bands, k·p interpolation between the k-points): 2.4 min on 4 vCPUs (Intel Xeon).", "r²SCAN+rVV10 single point with independent-particle optics (14 atoms, 32 k-points, 1 k-point for the optics, 64 empty bands): 97 s on 4 vCPUs (Intel Xeon).", "Together these used 46 vCPU-minutes."]}}